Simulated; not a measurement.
{"formula": "Sc4W2In3C3", "space_group": "C2/c", "property": "electric field gradients and quadrupole couplings", "method": {"name": "r²SCAN", "program": "dft", "known_error": "In our tests on 74 crystals, 83 quadrupole couplings of various elements lay typically 10% from the measured ones, and within 25% four times in five, though small ones can be far off."}, "notes": ["The gradients are for atoms at rest. Vzz is the tensor's principal value of largest size. A coupling is the size of eQVzz/h, for the isotope's tabulated quadrupole moment Q (Stone, IAEA, INDC(NDS)-0833, 2021). A site's number counts its element's sites in the structure's order.", "Spin–orbit coupling is left out, which can move the gradients at and beside W and In. In our tests it moved some heavy elements' by next to nothing, and Bi's in Bi₂Se₃ by over half.", "We haven't compared a gradient at W with measurement, so the known error doesn't cover it."], "caution": "Some of these results are doubtful; see the notes after them.", "structure": {"cell": {"a": 9.76, "b": 5.676, "c": 14.745, "beta": 103.14}, "sites": [["Sc", "8f", 0.1125, 0.0716, 0.0865], ["Sc", "8f", 0.2151, 0.0903, 0.4134], ["W", "8f", 0.0647, 0.4118, 0.9303], ["In", "4e", 0, 0.8858, 0.25], ["In", "8f", 0.1516, 0.4311, 0.2475], ["C", "4c", 0.25, 0.25, 0], ["C", "8f", 0.0785, 0.2642, 0.4999]], "relaxed_in": "r²SCAN", "starting_structure": "a calculated one from the Open Quantum Materials Database"}, "values": {"sites": {"Sc1": {"Vzz_1e21_V_per_m2": 1.66, "asymmetry": 0.39, "isotope": "45Sc", "quadrupole_coupling_size_MHz": 8.82, "highest_NQR_line_MHz": 1.86}, "Sc2": {"Vzz_1e21_V_per_m2": 1.5, "asymmetry": 0.36, "isotope": "45Sc", "quadrupole_coupling_size_MHz": 7.99, "highest_NQR_line_MHz": 1.69}, "W": {"Vzz_1e21_V_per_m2": 19.8, "asymmetry": 0.45}, "In1": {"Vzz_1e21_V_per_m2": -23.5, "asymmetry": 0.37, "Vzz_axis": "at 89° to its shortest bond (to In)", "isotope": "115In", "quadrupole_coupling_size_MHz": 439, "highest_NQR_line_MHz": 72.3}, "In2": {"Vzz_1e21_V_per_m2": -23.3, "asymmetry": 0.31, "Vzz_axis": "at 88° to its shortest bond (to In)", "isotope": "115In", "quadrupole_coupling_size_MHz": 435, "highest_NQR_line_MHz": 72.0}, "C1": {"Vzz_1e21_V_per_m2": -1.11, "asymmetry": 0.57}, "C2": {"Vzz_1e21_V_per_m2": -0.57, "asymmetry": 0.91}}}, "ground_state": {"method": "r²SCAN", "program": "dft", "energy_above_hull_meV_per_atom": 0, "magnetic_order": "none"}, "notes_on_the_results": {"notes": ["By Löwdin's projections, In1's p orbital along the axis of Vzz holds 1.06 electrons, and the two across it 0.66 each on average; In2's p orbital along the axis of Vzz holds 1.06 electrons, and the two across it 0.65 each on average. These counts move charge from anions to cations, so they compare only between sites with like neighbours, and to about 0.03 electron. In our tests such counts followed large changes of a gradient, but not always those of about 10%.", "At Sc1, Sc2, W, C1 and C2, a coarser mesh of k-points may change the gradient by up to a quarter, or by 0.04 × 10²¹ V/m² where it is small.", "Where the asymmetry is near 1, Vzz's sign and axis say little."]}, "run_times": {"this_property": ["r²SCAN single point with electric field gradients, 2 runs (24 atoms): 24 s (243 k-points) and 34 s (484 k-points) on 16 vCPUs (AMD EPYC).", "r²SCAN single point (24 atoms, 243 k-points): 39 s on 16 vCPUs (AMD EPYC).", "Together these used 26 vCPU-minutes."]}}